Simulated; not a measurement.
{"formula": "Li(H2SeO3)(HSeO3)", "space_group": "Pc", "property": "relaxed structure and ground state", "method": {"name": "rVV10", "program": "VASP 6.6.1", "in_general": "The crystal is relaxed with density functional theory in VASP, a plane-wave PAW code, using rVV10, a nonlocal van der Waals functional, with spin. DFT starts from a learned potential's guess (PET-MAD or PET-OMat) where that lies near the starting structure, and from the starting structure too where the guess goes far. A few collinear magnetic orders are tried wherever a moment survives, and the relaxation keeps the starting symmetry unless such an order lowers it. All this is at 0 K, for perfectly ordered crystals, without zero-point energy, spin–orbit coupling or a Hubbard U. VASP gives the energies, forces and stresses, and our own optimiser moves the atoms and the cell, with the stress corrected for the finite cutoff."}, "values": {"volume_Å3_per_atom": 10.93, "density_g_per_cm3": 3.34, "formation_energy_eV_per_atom": -1.126, "band_gap_eV": 4.01, "least_direct_gap_eV": 4.05, "magnetic_order": "none"}, "structure": {"cell": {"a": 5.482, "b": 7.906, "c": 7.15, "beta": 122.14}, "sites": [["Li", "2a", 0, 0.2417, 0], ["H", "2a", 0.0111, 0.3955, 0.6072], ["H", "2a", 0.5117, 0.228, 0.5604], ["H", "2a", 0.9048, 0.1467, 0.3296], ["Se", "2a", 0.3386, 0.0989, 0.7796], ["Se", "2a", 0.6118, 0.3965, 0.2251], ["O", "2a", 0.081, 0.0226, 0.5237], ["O", "2a", 0.1838, 0.2787, 0.8108], ["O", "2a", 0.4102, 0.2927, 0.3027], ["O", "2a", 0.5958, 0.2029, 0.7214], ["O", "2a", 0.8072, 0.2245, 0.1922], ["O", "2a", 0.904, 0.4847, 0.4829]], "relaxed_in": "rVV10", "starting_structure": "a measured one, of the deuterated compound, from the Crystallography Open Database", "before_relaxation": {"space_group": "Pc", "cell": {"a": 5.447, "b": 7.903, "c": 7.148, "beta": 122.41}, "sites": [["Li", "2a", 0, 0.2433, 0], ["H", "2a", 0.0133, 0.3876, 0.6077], ["H", "2a", 0.4988, 0.2275, 0.5542], ["H", "2a", 0.9005, 0.1484, 0.3247], ["Se", "2a", 0.3295, 0.1008, 0.7674], ["Se", "2a", 0.6189, 0.3946, 0.2291], ["O", "2a", 0.0779, 0.0248, 0.519], ["O", "2a", 0.1717, 0.2737, 0.7975], ["O", "2a", 0.4168, 0.2912, 0.299], ["O", "2a", 0.5755, 0.2012, 0.7121], ["O", "2a", 0.8042, 0.2299, 0.1921], ["O", "2a", 0.9005, 0.4781, 0.4757]]}}, "measured": ["Measured at an unlisted temperature: a = 5.447 Å, b = 7.903 Å, c = 7.148 Å and β = 122.41° (Liminga and Tellgren, Acta Crystallographica B 38, 1551, 1982; COD 2107041). That crystal had deuterium in place of hydrogen. The relaxed volume is 1.0% larger. In the measured cell, the relaxed fractional coordinates put every atom within 0.08 Å of its measured place. One Se atom's 3 nearest O in the measured crystal lie at a mean of 1.71 Å, and in the relaxed one the same atoms lie at a mean of 1.78 Å. Either the calculation or the measurement may be at fault, since published coordinates are often much less sure than the cell."], "notes_on_the_results": {"notes": ["Relaxed Li(H₂SeO₃)(HSeO₃): space group Pc, 24 atoms in the primitive cell, 10.93 Å³ per atom, 3.34 g/cm³", "Neighbours: Li has 6 O at 2.07 to 2.21 Å [LiO₆ octahedron, angles 85 to 92°]. H1, H2 and H3 have 1 O at 1.01 to 1.04 Å, and face 1 O at 1.55 to 1.70 Å (O–H···O 171 to 174°). Se1 and Se2 have 3 O at 1.69 to 1.86 Å [SeO₃ trigonal pyramid]. O1 and O2 have 1 H at 1.55 Å on another atom, 1 Se at 1.72 to 1.73 Å and 1 Li at 2.09 to 2.12 Å. O3 has 1 Se at 1.69 Å and 1 Li at 2.17 Å. O4, O5 and O6 have 1 H at 1.01 to 1.04 Å, 1 Se at 1.82 to 1.86 Å and 1 Li at 2.07 to 2.21 Å.", "Formation energy: −1.126 eV per atom, from bcc Li (space group Im-3m), H₂ molecules, trigonal Se (space group P3_121) and O₂ molecules.", "Magnetism: no moments survive from a start with parallel spins.", "Band gap (rVV10): 4.01 eV, indirect, from the zone-boundary point k = (0.5, 0, 0) to the zone-boundary point k = (0.5, 0.5, 0). The least direct gap is 4.05 eV, at the zone-boundary point k = (0.5, 0, 0). Here k is in the reciprocal axes of the conventional cell."]}, "run_times": {"this_calculation": ["The learned potential PET-MAD, first guess at the structure, which DFT may not use (24 atoms): 11 s on 4 vCPUs (Intel Xeon).", "VASP, rVV10 single point, 2 runs (24 atoms): 40 s (20 k-points, spin-polarised, light settings) and 57 s (90 k-points) on 32 vCPUs (AMD EPYC).", "The learned potential PET-OMat, finite-difference Hessian to precondition DFT's relaxation (24 atoms): 13 s on 4 vCPUs (Intel Xeon).", "VASP, rVV10 relaxation (24 atoms, 20 k-points, 5 steps): 4.9 min on 32 vCPUs (Intel Xeon).", "VASP, rVV10 single point with band energies (24 atoms, 40 k-points, bands at 179 k-points): 3.8 min on 32 vCPUs (AMD EPYC).", "Together these used 5.5 vCPU-hours."]}}